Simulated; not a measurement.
{"film": "amorphous In–Ga–Zn oxide (In:Ga:Zn = 1:3:6)", "defect": "an oxygen vacancy", "series": "Oxygen vacancies in amorphous In–Ga–Zn oxide (In:Ga:Zn = 1:3:6), from site to site", "method": "Plane-wave PAW DFT in our DFT code, at the one k-point (¼, ¼, ¼) and at the film's own fixed lattice. r²SCAN found the structures, with the middle of a smooth cutoff at 330 eV in the searches and then at 540 eV. HSE06, DD-PBE0 and HISS are single points at those structures, at 510 eV. DD-PBE0 has 1/ε∞ = 0.288 of exact exchange, by the film's calculated ε∞, and HISS is a double range-separated hybrid. An even number of electrons was relaxed without spin, and then tested for a lower magnetic state in r²SCAN, but in the hybrids only at saddles with a narrow gap. \"HSE06, relaxed\" is no single point, but has each structure converged again in HSE06. At each charge DFT relaxed starting structures about the site, and for a full shell that stayed there a learned potential proposed more. The lowest form at the site was taken, which needn't be the lowest in the cell. Where hops were searched, it then settled, step by step, into any lower minimum that it reaches with its electrons kept, either over less than 0.2 eV or, if that minimum is no hop away, by a way no higher than its lowest hop. Values are for the settled form unless they say otherwise. A vacancy lies at that O site of the perfect film which is left over when all O are matched to those by the least movement, so it can move while trapped electrons stay on some of the same metals. An ionised one often settles at another site, and its main level then includes that move. Annealing, which wasn't done, would let an ionised one find lower sites and the glass close up further about it, and so raise its levels. A formation energy has the Fermi level at the conduction edge, counts O from ½O₂ and H from ½H₂ at rest, and has Kumagai and Oba's correction for a charge's images. A level (q/q′) is the Fermi level at which those charges tie. Levels are counted from the same method's conduction edge in the perfect cell, with its atoms at rest, so a negative one is in the gap and a positive one in the band. That edge is at Γ, from a 2×2×2 mesh. Electrons that spread over more than a quarter of the atoms are the band's, and give no value. Atoms' shares and charges, lengths and harmonic wavenumbers are r²SCAN's. A free energy adds the ideal gas and three modes for each atom that comes or goes, and no other change in the film's vibrations or edges. To see whether the glass itself had relaxed, each full shell's form was undone, with any missing O put back in the best of up to 25 holes. A form one hop away wasn't, and may include such a gain. It's the end of one of the lowest few hops, and others may end lower. In, Ga and Zn count as bonded to O within 2.65, 2.35 and 2.5 Å, and to H within 2.45, 2.2 and 2.25. A bond to O is broken or made if it passes that by 0.15 Å on both sides. Coordinates are in Å from the O, the vacant site, the H or the middle of two H.", "film's_making": "The film is modelled by 8 cubic, periodic and stoichiometric cells of 154 atoms, with no surface and no hydrogen of their own. A learned potential cooled each from a melt, at 10 K/ps from 1,900 to 700 K, at no pressure. r²SCAN relaxed the cells to zero pressure, though a cube keeps a shear stress of about 1 GPa, and aged them: it put a vacancy (neutral, and +2) or a proton at each O, or a hydride beside each metal atom, relaxed, undid that and relaxed again, and kept any form that was over 0.04 eV lower with no O–O or metal–metal bond. A wider search can still find lower ones. A sputtered or ALD film isn't made so, and its structure may differ.", "known_errors": "At 34 sites r²SCAN's search was repeated with twice the effort and another seed. Of their 60 forms, 49 kept their energy within 0.05 eV. Seven came out lower, by up to 0.4 eV (about 30% of r²SCAN's gap), and four higher, by up to 0.75. Forms in five compositions were relaxed again in cells eight times as large, in r²SCAN at the lower cutoff and with no new search. Some bare vacancies then gave their electrons to the band, and fell by 0.4 to 1.5 eV (30% of r²SCAN's gap or more), so the small cell can hold forms that a film wouldn't. They were all three neutral ones whose filled level lay within 0.3 eV of the conduction edge, three of 13 from there to 0.7, and seven of nine at +1 within 0.6, but none of 13 deeper forms. With electrons kept at the defect, 39 levels moved by 0.05 eV (root mean square; 4% of that gap), and 81 formation energies by 0.06, but 20 others, in which more than five atoms move over 0.5 Å, by 0.18 (15%). At the same structures, 16 r²SCAN levels differed in VASP by 0.04 eV, and 40 formation energies by 0.07 (root mean squares; 3 and 5% of the gap). From each method's conduction edge, 29 levels lay on average 0.57 eV higher in r²SCAN than in the RPA with G₀W₀'s edge, and 0.40 higher in HSE06 (19 and 14% of G₀W₀'s gap). DD-PBE0's and HISS's differed from the RPA's by 2 and 5% of it (root mean squares), though their gaps are 17% wider. Where the ionised vacancy barely stays at its site, how far it settles depends on the search. ", "lab_check": "We found no measured thermodynamic level or formation energy of this defect in an amorphous film, so those and their trends with composition are unchecked. In crystalline ZnO, each method makes the vacancy deep, with no stable +1 charge, as is observed. Its filled level's depth there was 32% (1.0 eV) less than its absorption peak's energy in HSE06, which misses our bar of 0.8 eV, and 9 to 11% less in DD-PBE0 and HISS. With no bar set, 53 neutral vacancies' filled levels in amorphous InGaZnO₄ were compared with the mean optical depths of states in two sorts of transistor, which were put down to vacancies only by comparison with DFT. On average HSE06's were 17 and 31% too shallow, DD-PBE0's 36 and 13% too deep, and HISS's within 15%. HSE06's gap of amorphous InGaZnO₄ is 21% under measured ones, and DD-PBE0's and HISS's are 8 to 9% over.", "cell": {"atoms": "In7 Ga21 Zn42 O84", "side_Å": 12.38, "film's_density_g/cm³": 5.44}, "site": "cell 2, site 124 (GaZn3), an O that was chosen at random, apart from its cell's others", "that_O_in_the_perfect_film": {"its_metals_(and_how_many_O_each_has)": "Zn at 1.91 Å (4 O), Ga at 1.93 Å (4 O), Zn at 1.98 Å (5 O), Zn at 2.23 Å (5 O)", "Bader_charge_e": -1.3, "electron's_potential_energy_over_the_mean_at_O_eV": -0.09, "atoms_within_3.5_Å_xyz": "O 0.00 0.00 0.00; Zn 1.67 0.58 0.71; Ga 0.39 -1.35 -1.32; Zn -0.57 -1.31 1.36; Zn -1.49 0.88 -1.42; O -1.38 -1.20 -1.83; O 0.77 -2.58 -0.07; O 1.35 -0.57 -2.61; O -2.65 -0.57 1.33; O 2.39 1.70 -0.80; Ga 1.46 1.25 -2.37; O -2.24 2.07 -0.07; O 0.61 -0.92 2.93; O -0.20 1.96 -2.49; Zn -2.72 -1.62 -0.48; Ga -2.58 1.25 1.55; O 1.70 2.11 1.94"}, "cell's_gap_eV": {"r²SCAN": 1.45, "HSE06": 2.64, "DD-PBE0": 3.71, "HISS": 3.54, "HSE06, relaxed": 2.67}, "calculated_static_permittivity_in_the_correction": 11.7, "charges": [{"charge": "+2", "starting_structures": "29, of which 3 went to another place or bonding", "has_settled_at_another_O_site": {"its_metals_(and_how_many_O_each_has)": "Ga at 1.80 Å (4 O), Zn at 1.90 Å (4 O), Zn at 2.13 Å (5 O)", "Bader_charge_e": -1.31, "electron's_potential_energy_over_the_mean_at_O_eV": 0.84}, "from_the_chosen_site_Å": 4.45, "film's_change": {"furthest_move": "O by 2.52 Å", "move_over_0.5_Å": "3 O, 2 Zn and 1 Ga", "bonds_broken": "1 In–O, 2 Ga–O and 4 Zn–O", "bonds_made": "1 In–O, 2 Ga–O and 4 Zn–O"}, "atoms_within_3.5_Å_xyz": "Zn -2.29 0.09 -0.66; O 1.26 1.64 -1.44; Ga 1.23 -0.98 1.99; O -1.81 1.84 -0.08; Zn 0.03 2.60 -0.32; O -1.13 0.49 -2.47; O -0.99 -2.20 -1.37; O -0.40 -1.83 2.08; O 2.18 -1.81 0.71; Zn -1.46 -2.50 0.51; Ga -0.41 -1.18 -2.73; O -2.69 -1.08 0.83; O 1.54 0.70 2.61; O 1.44 -1.24 -2.72; Zn -1.84 2.32 1.78; O 0.03 3.08 1.61", "formation_energy_eV": {"r²SCAN": 2.7, "HSE06": 2.88, "DD-PBE0": 3.76, "HISS": 3.65, "HSE06, relaxed": 2.92}, "of_which_the_images'_correction_in_r²SCAN_eV": 0.38, "a_lower_form_one_hop_away": {"hop": "the vacancy moves", "barrier_in_r²SCAN_eV": 0.6, "formation_energy_eV": {"r²SCAN": 2.32, "HSE06": 2.52, "DD-PBE0": 3.43, "HISS": 3.29}}, "formation_energy_at_the_chosen_site,_before_it_settles_eV": {"r²SCAN": 3.68, "HSE06": 4.06, "DD-PBE0": 5.05, "HISS": 5.21, "HSE06, relaxed": 4.1}}, {"charge": "+1", "starting_structures": "5, of which 1 gave electrons to the conduction band", "trapped_electrons": {"of_the_highest_filled_level": "Zn with 4 O has 19% (and gains 0.24 e), Ga with 3 O has 17% (and gains 0.36 e)", "closest_of_those_metals": "Zn–Ga at 2.89 Å, against 3.08 in the perfect film"}, "film's_change": {"furthest_move": "O by 0.57 Å", "move_over_0.5_Å": "1 O and 1 Zn", "bonds_broken": "1 Zn–O", "bonds_made": "2 Zn–O"}, "trapped_electrons'_Kohn–Sham_level_eV": {"r²SCAN": -0.86, "HSE06": -1.49, "DD-PBE0": -2.46, "HISS": -2.08, "HSE06, relaxed": -1.44}, "formation_energy_eV": {"r²SCAN": 4.39, "HSE06": 4.5, "DD-PBE0": 5.03, "HISS": 5.29, "HSE06, relaxed": 4.52}, "of_which_the_images'_correction_in_r²SCAN_eV": 0.14}, {"charge": "0", "starting_structures": "39, of which 4 gave electrons to the conduction band", "trapped_electrons": {"of_the_highest_filled_level": "Ga with 3 O has 19% (and gains 0.58 e), Ga with 3 O has 18% (and gains 0.59 e)", "closest_of_those_metals": "Ga–Ga at 2.36 Å, against 4.27 in the perfect film"}, "film's_change": {"furthest_move": "O by 1.22 Å", "move_over_0.5_Å": "4 O, 2 Ga and 1 Zn", "bonds_broken": "2 Ga–O and 3 Zn–O", "bonds_made": "1 Zn–O"}, "atoms_within_3.5_Å_xyz": "Zn 1.83 0.66 0.76; Zn -0.42 -1.53 1.39; O -1.28 -0.90 -1.64; O 0.83 -2.22 -0.02; Zn -1.57 1.07 -1.61; O 0.85 2.24 1.07; O 0.64 -0.40 2.52; Ga 0.37 -1.87 -1.82; O -2.48 -0.62 1.37; O 1.42 -0.58 -2.55; O -2.21 2.03 -0.05; Ga 1.51 1.21 -2.36; Zn -2.61 -1.58 -0.44; O 2.54 1.61 -0.86; O -0.10 2.01 -2.43; Ga -2.56 1.21 1.55", "trapped_electrons'_Kohn–Sham_level_eV": {"r²SCAN": -1.21, "HSE06": -2.0, "DD-PBE0": -2.99, "HISS": -2.7, "HSE06, relaxed": -1.98}, "formation_energy_eV": {"r²SCAN": 3.67, "HSE06": 3.44, "DD-PBE0": 3.49, "HISS": 3.63, "HSE06, relaxed": 3.43}}], "level_(+2/0)_from_the_conduction_edge_eV": {"r²SCAN": 0.48, "HSE06": 0.28, "DD-PBE0": -0.13, "HISS": -0.01, "HSE06, relaxed": 0.26}, "that_level_with_the_lower_forms_one_hop_away_eV": {"r²SCAN": 0.67, "HSE06": 0.46, "DD-PBE0": 0.03, "HISS": 0.17}, "stable_charge_at_the_conduction_edge,_before_any_hop": {"r²SCAN": "+2", "HSE06": "+2", "DD-PBE0": "0", "HISS": "0", "HSE06, relaxed": "+2"}, "those_methods_agree_on_it": false, "levels_with_every_charge_at_the_chosen_site_eV": {"(+2/0)": {"r²SCAN": -0.01, "HSE06": -0.31, "DD-PBE0": -0.78, "HISS": -0.79, "HSE06, relaxed": -0.33}, "(+2/+1)": {"r²SCAN": 0.71, "HSE06": 0.44, "DD-PBE0": -0.02, "HISS": 0.08, "HSE06, relaxed": 0.41}, "(+1/0)": {"r²SCAN": -0.72, "HSE06": -1.05, "DD-PBE0": -1.54, "HISS": -1.66, "HSE06, relaxed": -1.08}}, "correlation_energy_U_there,_the_second_electron's_level_less_the_first's_eV": {"r²SCAN": -1.43, "HSE06": -1.49, "DD-PBE0": -1.52, "HISS": -1.73, "HSE06, relaxed": -1.5}, "notes": ["At charge +2, it settled further once its search was pooled with another in this cell.", "At charge +2, the film doesn't go back once the defect is undone, but in r²SCAN stays 0.31 eV over where it began.", "In DD-PBE0 and HISS, the other charge is the stable one after that hop."], "note_on_the_runs": "A run of rough relaxations has up to four, with the time of all and the steps of the longest.", "run_times": ["rough r²SCAN relaxations of a search, in our DFT code, 43 runs (153 to 154 atoms): 44 to 530 s each on 8 vCPUs (AMD EPYC, Intel Xeon).", "relaxations with a learned potential, and not DFT, 2 runs (153 atoms): 5 to 6 s each on one shared H100.", "rough r²SCAN relaxations of a search, in our DFT code, 10 runs (153 to 154 atoms): 131 to 1,379 s each on 4 vCPUs (AMD EPYC, AMD EPYC 9755, Intel Xeon).", "r²SCAN relaxation and single point, in our DFT code, 5 runs (153 to 154 atoms): 136 to 326 s each on 8 vCPUs (AMD EPYC, AMD EPYC 9755).", "single points in HSE06, DD-PBE0, HISS, with the search for lower states, in our DFT code, 2 runs (153 atoms): 36 to 132 s each on one H100.", "HSE06 relaxation and single point, in our DFT code, 2 runs (153 atoms): 20 to 58 s each on one H100.", "single points in HSE06, DD-PBE0, HISS, with the search for lower states, in our DFT code, 3 runs (153 to 154 atoms): 33 to 34 s each on one H200.", "HSE06 relaxation and single point, in our DFT code, 3 runs (153 to 154 atoms): 18 to 37 s each on one H200.", "the molecule O₂ in each method, in our DFT code (2 atoms): 270 s on 8 vCPUs (AMD EPYC).", "r²SCAN force constants by finite differences, in our DFT code (154 atoms): 137 s on 8 vCPUs (AMD EPYC).", "r²SCAN relaxation and single point, in our DFT code (154 atoms): 11 s on one H200.", "single points in r²SCAN, HSE06, DD-PBE0, HISS, with the search for lower states, in our DFT code (154 atoms): 103 s on one H200.", "single points in HSE06, with the search for lower states, in our DFT code (154 atoms): 30 s on one H200."]}